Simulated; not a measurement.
{"film": "amorphous sp²-bonded BN", "gas": "NH₃", "method": "Plane-wave PAW DFT in VASP 6.6.1, at Γ, in fixed periodic cells with one neutral molecule or atom of the gas. The learned potential PET-MAD-S 1.6, with D3, proposed the sites and paths, and chose the optimiser's steps. Any structure here was then relaxed on r²SCAN+rVV10's own forces, with a cutoff of 400 eV and VASP's standard PAW datasets for most non-metals. Those settings also gave the vibrations, and leave multiple bonds such as N₂'s about 1% too long. Energies are single points at those structures, with more accurate datasets and a cutoff of 600 eV, in r²SCAN+rVV10, rev-vdW-DF2, PBE0-D3(BJ) and r²SCAN. The last lacks long-range dispersion, and any of them may prefer another site or path than the first's. Spin is assumed to be absent. Energies have no zero-point or thermal term, unless they say so.", "cells": "The film is modelled by 5 periodic cells, with no surface, which were chosen from 12 for a low energy and a wide gap. Each was built from chosen groups, with no dangling bond, by Wooten, Winer and Weaire's bond switching on our own rough springs, at a chosen 2.1 g/cm³, so its chemistry is assumed, and a deposited film has more defects. The learned potential PET-MAD-S 1.6 then relaxed each, with or without a brief anneal, and kept whichever of 20 or more local disturbances lowered it, and r²SCAN+rVV10 relaxed it to zero stress. This case tried 5 of them, with their atoms relaxed again in VASP.", "check_against_measurements": "This case has no verdict of its own. r²SCAN+rVV10's medians, with zero-point energy, were compared with measurements by marks that were set beforehand. Plain, melt-quenched amorphous SiO₂ passes, against silica glass. For He, Ne, H₂, O₂, Ar and N₂ the barriers to diffusion are off by 0.11 eV (14%) on average, and the permeabilities, at 200 to 1,000 °C, by a factor of 5. With Kr too, the permeabilities' activation energies are off by 0.16 eV (19%). Ar's barriers are too high, and O₂'s and N₂'s too low. SiO₂ of ordinary density that was built by bond switching is too open: its permeabilities are about 30 times too high, and their activation energies just miss their mark of 25%. A looser set of four barriers to diffusion, whose real films may differ from these cells, is off by 44%, and misses its mark of 35%. He's in amorphous ZrSiO₄ is within 1%, and water's is too low by under 10% in SiO₂ and by about a quarter in porous SiCOH, but H₂'s in hydrogenated carbon is six times too high. Against membranes that probably have pores or defects, with no mark, the activation energies of He and H₂ in SiC:H are six to eight times too high, and in the most methylated SiCOH, He's is about 20% too high and CO₂'s a third of the measured one. So a deposited film may pass a gas far more easily than these cells do.", "known_errors": "These are of the barrier to permeation in r²SCAN+rVV10, with percentages of the values' mean size. A case's cells scatter by 0.42 eV (37%) on average, as a standard deviation, so a median of five is itself rough. In cells of 22 films, nearly all of light elements, eight k-points or single points in a second code (our DFT code) each moved it by under 0.01 eV (under 1%) on average. Relaxing at the final settings moved it by 0.02 eV (1%), mostly through one cell that fell by a fifth. In the learned potential, eight copies of the cell with one molecule lowered it by 0.04 eV (3%) on average, and by up to 0.12 eV, in the 20 that converged. A harder search from another seed gave the same value, to 0.03 eV, in 24 of 28 cells, a lower one in two, a higher one in one, and no path in one. ", "film_alone": {"atoms_in_a_cell": {"B": 66, "N": 66}, "density_g_per_cm3": 2.12, "median_gap_at_Γ_eV": {"r²SCAN+rVV10": 2.46, "rev-vdW-DF2": 1.95, "PBE0-D3(BJ)": 4.1, "r²SCAN": 2.49}}, "definitions": "A cell's path is the lowest that was found on which the gas can go on without end, in any one direction, through the periodic film. A window is a narrow place between two voids, and a top is a maximum of the energy along a path. The barrier to permeation is the highest top's energy minus the free gas's, and is negative where the whole path lies below that. The barrier to diffusion is that top's energy minus the cell's lowest site's, for a gas that has come to equilibrium among the sites. The gas has to stay whole, with no new covalent bond, though it may bind to a metal's ion, and H₂O, NH₃, HF and H₂ to any cation. Nothing here includes pinholes, cracks, grain boundaries, pores wider than a cell or transport after a reaction, any of which can carry far more in a real film. The potential searched the windows, dropping any hop in which the gas reacts, and it alone shows that a path joins up. DFT converged those of its tops that could be the highest, and their rivals, and then relaxed to both sides of the highest. A ring is a loop of the film's bonds at that top. The gas is followed in straight lines from the top to the minima on both sides, and may cross the smallest ring well before or after the top, which counts only if that ring is still whole. A larger ring is also named if one was found around the gas at the top. A top's lowest vibration is taken for the one along the path, and is left out. The gas's vibrations are harmonic, with the film held. One whose force constant is negative or under 0.05 eV/Å² is listed as soft, and is raised to that wherever it's used. The film's strain energy is that of its atoms as they stand, with the gas taken away, minus the relaxed film's. Two of the film's atoms count as bonded up to 0.33 Å beyond their covalent radii's sum, but not a metal to a metal, Si or Ge, nor two cations that only share an edge. A bond is listed as broken or made only if their distance also changes by more than 0.5 Å.", "cells_with_a_value": 5, "doubts": ["Some of these results are doubtful; see the notes after them."], "median_barrier_to_permeation_eV": {"r²SCAN+rVV10": 2.38, "rev-vdW-DF2": 2.34, "PBE0-D3(BJ)": 2.34, "r²SCAN": 2.69}, "methods_with_dispersion_agree_on_that": {"on_the_sign": true, "spread_eV": 0.04, "as_a_percent_of_r²SCAN+rVV10's": 2}, "median_barrier_to_diffusion_eV": {"r²SCAN+rVV10": 4.43, "rev-vdW-DF2": 4.26, "PBE0-D3(BJ)": 4.24, "r²SCAN": 4.44}, "r²SCAN+rVV10's_medians_with_the_gas's_zero-point_energy_eV": {"permeation": 2.53, "diffusion": 4.43}, "rough_permeability": {"about": "By transition-state theory at each cell's highest top alone: (kT/h) × (q_top/q_gas) × exp(−E/kT) × L²/(3V) ÷ RT. E is the barrier to permeation with no zero-point energy, L the path's repeat and V the cell's volume. q_top is the partition function of the gas's vibrations there, less the lowest, and q_gas the free ideal gas's in a unit volume, both from the bottoms of their wells. Every method takes r²SCAN+rVV10's vibrations. For a dilute gas, the flux through a film is this times the difference in pressure, divided by the thickness. It leaves out other paths and tops, tunnelling, the film's own motion and any change in the film on heating. It's therefore uncertain by a power of ten at best, and by many where the barrier is high, the film is cold or the cells differ. At 25 °C the median cell's lowest site would be half full at about 1e-11 Pa, above which the gas isn't dilute and this may not hold.", "median_log10_of_mol_per_m_s_Pa": {"25 °C": {"r²SCAN+rVV10": -58.4, "rev-vdW-DF2": -57.7, "PBE0-D3(BJ)": -57.7, "r²SCAN": -63.7}, "200 °C": {"r²SCAN+rVV10": -42.8, "rev-vdW-DF2": -42.3, "PBE0-D3(BJ)": -42.3, "r²SCAN": -46.1}, "400 °C": {"r²SCAN+rVV10": -34.8, "rev-vdW-DF2": -34.5, "PBE0-D3(BJ)": -34.5, "r²SCAN": -37.2}}, "r²SCAN+rVV10's_in_each_cell": {"25 °C": [-58.4, -41.5, -68.9, -71.0, -24.8], "200 °C": [-42.8, -32.0, -49.5, -50.7, -21.4], "400 °C": [-34.8, -27.2, -39.6, -40.4, -19.7]}}, "by_cell": {"cell 1": {"search": "The potential tried 63 windows and relaxed 84 hops among 61 sites, in 54,685 force calls. The path repeats after 11.0 Å. DFT was run at 2 of its 18 tops, and at 5 of rival paths.", "highest_top": {"energy_above_the_free_gas_eV": {"r²SCAN+rVV10": 2.38, "rev-vdW-DF2": 2.34, "PBE0-D3(BJ)": 2.34, "r²SCAN": 2.69}, "r²SCAN+rVV10": {"it_is": "a converged saddle", "zero-point_energy_above_the_free_gas's_eV": 0.16, "gas's_wavenumbers_per_cm": [300, 400, 470, 530, 650, 1140, 1660, 1700, 3460, 3570, 3600], "gas's_bonds_Å": [1.011, 1.013, 1.015], "nearest_contacts_Å": "H···B 1.95, H···N 1.99, H···B 2.06, H···N 2.12, H···N 2.17, H···N 2.22", "gas's_Bader_charge": 0.0, "from_its_centre_to_the_untouched_film's_nearest_atom_Å": 1.71, "film's_largest_move_Å": "N 0.81", "film's_strain_energy_eV": 1.28, "film's_bonds_changed": "none", "gas's_atoms_from_its_centre_Å": "N -0.06 0.00 -0.03; H 0.65 -0.66 -0.32; H -0.12 -0.19 0.96; H 0.37 0.90 -0.18", "film's_atoms_within_4_Å_of_that_centre": "B -1.97 1.43 -0.16; N -1.38 1.72 1.14; B -0.14 2.36 1.20; N -0.47 -2.18 -1.50; N -0.37 -2.46 1.01; N 0.00 0.06 -2.69; B 1.40 -0.07 -2.33; N 2.33 1.37 0.46; B -0.87 -1.15 -2.42; B 0.96 -2.28 -1.36; B 1.12 -2.45 1.00; N -1.49 1.94 -1.51; N 0.48 2.88 -0.01; B -1.70 0.80 2.28; B 0.61 0.81 2.89; B -0.96 -2.90 -0.33; B -0.99 1.24 -2.67; N -0.69 0.11 3.04; N 1.87 -1.45 -2.19; N 2.31 1.05 -2.14; N 1.92 0.26 2.74; N 1.59 -2.95 -0.27; B 1.85 2.77 0.48; B 2.97 1.37 -0.88; N 0.55 2.24 2.52; N -3.31 0.91 -0.01; B 2.69 1.27 1.88; N 2.16 -2.19 2.02; B -0.94 -3.04 2.24"}}, "barrier_to_diffusion_eV": {"r²SCAN+rVV10": 5.26, "rev-vdW-DF2": 5.12, "PBE0-D3(BJ)": 5.44, "r²SCAN": 5.3}, "the_step_across_that_top_in_r²SCAN+rVV10": {"gas's_move_Å": 2.8, "film's_largest_move_Å": 0.4, "smallest_ring_found_that_the_gas_passes_through": "B₇N₇", "larger_ring_found_around_the_gas_at_the_top": "B₈N₈", "top_above_the_minima_on_its_two_sides,_at_the_relaxations'_settings_eV": [1.89, 1.34]}}, "cell 2": {"search": "The potential tried 70 windows and relaxed 68 hops among 53 sites, in 41,838 force calls. The path repeats after 11.0 Å. DFT was run at 4 of its 11 tops, and at 0 of rival paths.", "highest_top": {"energy_above_the_free_gas_eV": {"r²SCAN+rVV10": 1.4, "rev-vdW-DF2": 1.44, "PBE0-D3(BJ)": 1.36, "r²SCAN": 1.71}, "r²SCAN+rVV10": {"it_is": "a converged saddle", "zero-point_energy_above_the_free_gas's_eV": 0.14, "gas's_wavenumbers_per_cm": [300, 360, 400, 470, 530, 1160, 1610, 1660, 3480, 3580, 3680], "gas's_bonds_Å": [1.006, 1.013, 1.018], "nearest_contacts_Å": "H···N 2.07, H···B 2.15, H···N 2.24, H···N 2.25, H···B 2.26, N···B 2.31", "gas's_Bader_charge": 0.01, "from_its_centre_to_the_untouched_film's_nearest_atom_Å": 2.24, "film's_largest_move_Å": "N 0.39", "film's_strain_energy_eV": 0.7, "film's_bonds_changed": "none", "gas's_atoms_from_its_centre_Å": "N -0.03 0.06 -0.03; H 0.95 0.24 0.08; H -0.36 -0.23 0.89; H -0.13 -0.79 -0.59", "film's_atoms_within_4_Å_of_that_centre": "B -1.36 1.15 -1.56; N -2.17 -0.08 -1.44; N 1.70 -0.09 -2.01; N 1.87 -0.21 1.88; B 1.95 -1.31 -1.31; B -2.73 -0.38 -0.18; N -2.59 0.55 0.89; N -0.32 1.28 -2.59; B -2.07 0.10 2.14; B 0.61 0.17 -2.93; B -2.34 1.90 0.55; N -1.92 2.26 -0.77; B 1.92 1.27 2.07; N -1.81 -1.29 2.22; B 2.65 -1.24 1.18; N 0.66 2.05 2.35; B 2.44 1.11 -1.76; N 2.96 -1.21 -0.23; B 1.09 -0.86 2.91; B -0.19 1.16 3.22; N 1.41 -2.61 -1.76; N 0.42 -2.19 2.89; B 0.55 2.43 -2.67; N -1.64 1.07 3.15; B -2.72 -2.09 1.45; B -2.56 -0.84 -2.58; N -3.35 -1.64 0.24; B -0.99 -1.89 3.25; N 1.96 2.23 -2.51; N 3.65 1.10 -0.99; N 0.54 0.09 3.92"}}, "barrier_to_diffusion_eV": {"r²SCAN+rVV10": 2.66, "rev-vdW-DF2": 3.07, "PBE0-D3(BJ)": 2.73, "r²SCAN": 2.6}, "the_step_across_that_top_in_r²SCAN+rVV10": {"gas's_move_Å": 2.8, "film's_largest_move_Å": 0.4, "smallest_ring_found_that_the_gas_passes_through": "B₈N₈", "top_above_the_minima_on_its_two_sides,_at_the_relaxations'_settings_eV": [0.73, 1.42]}}, "cell 3": {"search": "The potential tried 71 windows and relaxed 65 hops among 66 sites, in 38,969 force calls. The path repeats after 15.4 Å. DFT was run at 1 of its 6 tops, and at 3 of rival paths.", "highest_top": {"energy_above_the_free_gas_eV": {"r²SCAN+rVV10": 2.99, "rev-vdW-DF2": 2.84, "PBE0-D3(BJ)": 2.74, "r²SCAN": 3.29}, "r²SCAN+rVV10": {"it_is": "a converged saddle", "zero-point_energy_above_the_free_gas's_eV": 0.18, "gas's_wavenumbers_per_cm": [340, 490, 840, 920, 1050, 1410, 1500, 1600, 2980, 3330, 3490], "gas's_bonds_Å": [1.017, 1.025, 1.04], "nearest_contacts_Å": "N···B 1.45, H···N 1.55, H···N 2.04, H···B 2.05, H···B 2.08, H···N 2.09", "gas's_Bader_charge": -0.09, "from_its_centre_to_the_untouched_film's_nearest_atom_Å": 1.29, "film's_largest_move_Å": "N 1.25", "film's_strain_energy_eV": 3.79, "film's_bonds_changed": {"broken": {"B–N": 1}, "made": {"B–N": 2}}, "gas's_atoms_from_its_centre_Å": "N 0.00 -0.07 0.00; H -0.67 0.43 0.63; H 0.96 0.18 0.23; H -0.23 0.35 -0.91", "film's_atoms_within_4_Å_of_that_centre": "B -0.13 -1.50 0.20; N -1.52 1.73 0.62; N 1.15 -2.05 0.55; B -0.35 2.43 0.09; N -1.43 -2.03 0.31; N 0.47 2.24 -1.21; B 1.86 1.64 -0.94; N 2.22 0.31 -1.43; N 0.85 -1.54 -2.01; B 1.31 -0.28 -2.42; B -2.62 -1.39 -0.34; B 1.57 -2.45 -0.88; B -1.65 1.48 2.09; B -2.77 1.30 -0.06; N -3.14 -0.11 0.14; B 1.04 -2.40 1.93; B 3.15 -0.58 -0.73; N 0.33 3.11 1.11; B -0.02 -2.64 -2.35; N 2.77 2.24 -0.05; B -1.29 -3.08 1.31; N -0.70 1.98 3.01; N -0.24 -3.01 2.30; B 0.30 2.86 2.50; N -2.77 0.67 2.55; N 1.04 0.31 -3.70; B 0.43 2.99 -2.49; B -3.60 0.01 1.55; N 0.68 -3.61 -1.45; N 3.19 -2.18 -0.93"}}, "barrier_to_diffusion_eV": {"r²SCAN+rVV10": 4.43, "rev-vdW-DF2": 4.26, "PBE0-D3(BJ)": 4.24, "r²SCAN": 4.44}, "the_step_across_that_top_in_r²SCAN+rVV10": {"gas's_move_Å": 2.8, "film's_largest_move_Å": 1.5, "smallest_ring_found_that_the_gas_passes_through": "B₇N₇", "top_above_the_minima_on_its_two_sides,_at_the_relaxations'_settings_eV": [2.07, 1.53]}}, "cell 4": {"search": "The potential tried 70 windows and relaxed 85 hops among 70 sites, in 48,889 force calls. The path repeats after 15.5 Å. DFT was run at 4 of its 15 tops, and at 3 of rival paths.", "highest_top": {"energy_above_the_free_gas_eV": {"r²SCAN+rVV10": 3.12, "rev-vdW-DF2": 3.07, "PBE0-D3(BJ)": 3.1, "r²SCAN": 3.44}, "r²SCAN+rVV10": {"it_is": "a converged saddle", "zero-point_energy_above_the_free_gas's_eV": 0.18, "gas's_wavenumbers_per_cm": [370, 410, 540, 680, 760, 1120, 1570, 1680, 3450, 3590, 3640], "gas's_bonds_Å": [1.007, 1.009, 1.015], "nearest_contacts_Å": "H···N 1.82, H···B 1.96, H···B 2.00, N···B 2.01, H···N 2.09, H···N 2.22", "gas's_Bader_charge": 0.07, "from_its_centre_to_the_untouched_film's_nearest_atom_Å": 1.88, "film's_largest_move_Å": "N 0.49", "film's_strain_energy_eV": 1.66, "film's_bonds_changed": "none", "gas's_atoms_from_its_centre_Å": "N -0.03 0.01 0.05; H -0.04 0.73 -0.66; H 0.93 -0.08 0.35; H -0.42 -0.83 -0.33", "film's_atoms_within_4_Å_of_that_centre": "B -1.00 0.86 1.59; N -1.26 1.93 0.53; B 1.26 -2.01 0.47; N 0.28 0.61 2.41; N -2.10 0.29 -1.44; N 0.27 -2.49 -0.61; B 0.42 -1.80 -1.87; N 0.66 -1.93 1.81; B -2.20 1.51 -0.56; B 0.31 -0.83 2.73; B -0.21 2.88 0.64; N 2.56 -1.56 0.05; N -0.44 -1.03 -2.80; B -1.34 0.12 -2.70; B 1.24 1.64 2.33; N 0.89 2.77 1.52; N -2.24 0.68 2.40; B -0.43 -2.91 1.77; B -3.19 -0.65 -1.22; N 1.80 -1.88 -2.33; B -0.60 -3.63 -0.39; B 2.81 -2.04 -1.33; N -1.75 -2.56 2.29"}}, "barrier_to_diffusion_eV": {"r²SCAN+rVV10": 4.68, "rev-vdW-DF2": 4.61, "PBE0-D3(BJ)": 4.67, "r²SCAN": 4.69}, "the_step_across_that_top_in_r²SCAN+rVV10": {"gas's_move_Å": 4.3, "film's_largest_move_Å": 0.4, "smallest_ring_found_that_the_gas_passes_through": "B₆N₆", "top_above_the_minima_on_its_two_sides,_at_the_relaxations'_settings_eV": [3.79, 2.36]}}, "cell 5": {"search": "The potential tried 71 windows and relaxed 75 hops among 67 sites, in 61,746 force calls. The path repeats after 11.2 Å. DFT was run at 4 of its 9 tops, and at 8 of rival paths. It found a dip beside the highest, and so searched on beyond that.", "highest_top": {"energy_above_the_free_gas_eV": {"r²SCAN+rVV10": 0.46, "rev-vdW-DF2": 0.51, "PBE0-D3(BJ)": 0.54, "r²SCAN": 0.76}, "r²SCAN+rVV10": {"it_is": "a converged saddle", "zero-point_energy_above_the_free_gas's_eV": 0.11, "gas's_wavenumbers_per_cm": [230, 300, 370, 400, 550, 1060, 1630, 1640, 3410, 3540, 3570], "gas's_bonds_Å": [1.017, 1.017, 1.019], "nearest_contacts_Å": "H···N 1.96, H···B 2.19, H···N 2.20, H···N 2.37, N···B 2.45, H···B 2.50", "gas's_Bader_charge": 0.0, "from_its_centre_to_the_untouched_film's_nearest_atom_Å": 2.48, "film's_largest_move_Å": "N 0.29", "film's_strain_energy_eV": 0.33, "film's_bonds_changed": "none", "gas's_atoms_from_its_centre_Å": "N 0.05 0.02 -0.04; H -0.53 0.80 0.27; H -0.50 -0.67 -0.54; H 0.38 -0.44 0.80", "film's_atoms_within_4_Å_of_that_centre": "B 2.30 0.38 -0.93; B -2.45 0.16 -1.12; N 1.89 -0.72 -1.86; N -0.79 1.94 1.84; N 2.79 0.11 0.44; N 1.65 2.09 1.12; B 1.62 -2.02 -1.32; N -2.89 0.85 0.09; N 2.03 -2.24 0.06; N -2.49 -1.26 -1.28; B -1.05 0.90 2.81; B -2.88 -0.09 1.23; B 2.74 -1.25 0.88; N -2.05 0.92 -2.26; B 0.59 2.38 2.04; B 2.75 1.15 1.46; B 1.42 0.00 -3.07; B -0.91 1.15 -3.08; N -2.27 0.13 2.58; N 0.03 0.11 -3.44; N 2.64 1.63 -1.67; B -2.97 2.32 -0.13; B -2.15 -1.62 -2.67; B -3.23 -2.04 -0.37; N -0.85 -2.16 -3.07; N -3.48 -1.44 0.96; N -0.08 0.69 3.92"}}, "barrier_to_diffusion_eV": {"r²SCAN+rVV10": 3.7, "rev-vdW-DF2": 3.71, "PBE0-D3(BJ)": 3.88, "r²SCAN": 3.72}, "the_step_across_that_top_in_r²SCAN+rVV10": {"gas's_move_Å": 4.8, "film's_largest_move_Å": 0.4, "smallest_ring_found_that_the_gas_passes_through": "B₈N₈", "larger_ring_found_around_the_gas_at_the_top": "B₉N₉", "top_above_the_minima_on_its_two_sides,_at_the_relaxations'_settings_eV": [0.61, 1.24]}}}, "notes_on_the_results": {"doubts": ["The gas broke up or bonded to the film in 23 of the learned potential's 874 relaxations to a site. Those runs are left out. Many starts force it into tight places, so that share isn't a likelihood. Such a reaction could hold it more tightly, or carry it through in another form. A path also has to go round any hop in which it reacts, which can make the barrier far higher.", "The search in cell 1 stopped at its limit, so a lower path is more likely to have been missed there.", "The search in cell 2 stopped at its limit, so a lower path is more likely to have been missed there.", "The search in cell 3 stopped at its limit, so a lower path is more likely to have been missed there.", "The search in cell 4 stopped at its limit, so a lower path is more likely to have been missed there.", "In r²SCAN+rVV10 the gas stops in a dip beside cell 5's highest top, and the top beyond that dip wasn't found, so the value is only a lower bound for that path.", "In cell 5, r²SCAN+rVV10 confirmed no saddle at 1 of the path's tops, and slid well aside and below the proposal there, so the value may be too low.", "The search in cell 5 stopped at its limit, so a lower path is more likely to have been missed there.", "At cell 5's lowest site, the film has settled 0.07 eV below its first form, even with the gas taken out, so that energy counts from the settled film."]}, "run_times": ["r²SCAN+rVV10 relaxation and vibrations of the free gas, in VASP (4 atoms): 650 s on 16 vCPUs (Intel Xeon).", "single points in r²SCAN+rVV10, then rev-vdW-DF2, then r²SCAN, then PBE0-D3(BJ), in VASP, 17 runs (4 to 136 atoms): 165 to 1,982 s each on 16 vCPUs (AMD EPYC, Intel Xeon).", "r²SCAN+rVV10 relaxation of the film alone, in VASP, 13 runs (132 atoms): 158 to 742 s each on 16 vCPUs (AMD EPYC, Intel Xeon).", "the search for sites and paths with the learned potential PET-MAD-S 1.6, 5 runs (136 atoms): 11,664 to 13,493 s each on 16 vCPUs (AMD EPYC).", "r²SCAN+rVV10 relaxation of the gas at a site, in VASP, 12 runs (136 atoms): 110 to 309 s each on 16 vCPUs (AMD EPYC, Intel Xeon).", "r²SCAN+rVV10 search for the saddle at a top, in VASP, 35 runs (136 atoms): 310 to 2,445 s each on 16 vCPUs (AMD EPYC, Intel Xeon).", "r²SCAN+rVV10 relaxations from both sides of the highest top, in VASP, 5 runs (136 atoms): 912 to 2,318 s each on 16 vCPUs (AMD EPYC, Intel Xeon).", "single points in r²SCAN+rVV10, in VASP, 10 runs (132 atoms): 171 to 610 s each on 16 vCPUs (AMD EPYC, Intel Xeon).", "r²SCAN+rVV10 vibrations of the gas in the held film, in VASP, 10 runs (136 atoms): 738 to 1,171 s each on 16 vCPUs (AMD EPYC, Intel Xeon)."]}